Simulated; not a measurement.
{"formula": "ScHfAl2", "space_group": "Cmmm", "property": "magnetic ground state among collinear orders", "method": {"name": "r²SCAN", "program": "dft", "known_error": "On metals with no moment on V to Ni or in an f shell in our tests, it told rightly whether a magnet has a net moment or is an antiferromagnet in 4 of 7, gave moments to 7 of 18 that have no magnetic order, and made weak magnets' moments several times too large. Its competing phases and elements may have used any of our builds. Put on one zero, their energies agreed within 0.13 meV per atom in nine of ten, but about one magnetic run in fifty ended in another state."}, "notes": ["The moments are spins alone, and a site's is that within a sphere whose radius is about 0.4 of its atom's shortest bond.", "The values with spin–orbit coupling rest on a further run, with no atom moved and the spins started along c. All the others leave it out."], "caution": "Some of these results are doubtful; see the notes after them.", "structure": {"cell": {"a": 6.089, "b": 8.321, "c": 2.986}, "sites": [["Sc", "2a", 0, 0, 0], ["Hf", "2b", 0.5, 0, 0], ["Al", "4f", 0.25, 0.25, 0.5]], "relaxed_in": "r²SCAN", "starting_structure": "a calculated one from the Alexandria database"}, "values": {"magnetic_order": "antiferromagnetic", "kind_of_order_is_decided_in_this_method": true, "net_moment_μB_per_formula_unit": 0.0, "site_moments_μB": {"Sc": [0.31, -0.31], "Hf": [0.07, -0.07]}, "with_spin_orbit": {"sizes_of_spin_moments_μB": {"Sc": 0.3}}, "without_it_on_the_same_k_points": {"sizes_of_spin_moments_μB": {"Sc": 0.31}}, "list_of_orders": [{"order": "the ground state's order (spins opposed in all of the Sc–Sc pairs at 5.15 Å)", "energy_meV_per_magnetic_atom": -12.7}, {"order": "parallel spins", "energy_meV_per_magnetic_atom": 0}, {"order": "spins opposed in half of the Sc–Sc pairs at 5.15 Å", "energy_meV_per_magnetic_atom": 0.0}, {"order": "no moments", "energy_meV_per_magnetic_atom": 6.6}]}, "ground_state": {"method": "r²SCAN", "program": "dft", "energy_above_hull_meV_per_atom": 65}, "notes_on_the_results": {"notes": ["By their coarse meshes of k-points, the list's energies can be several meV off.", "Spins are parallel out to 2.99 Å, and opposed in all of the Sc–Sc pairs at 5.16 Å and in 4/5 at 5.96 Å. The spins form alternating (010) layers, 4.2 Å apart. DFT often gives a metal weak moments that the real one lacks, so this one's may not be real.", "This is the lowest state found from seven collinear starts. The list's distances and energies, per Sc, are from rougher runs with fewer k-points, on the structure relaxed from parallel spins. With the two compared states relaxed and with the full k-points, this state lies 11.3 meV per Sc below parallel spins."]}}